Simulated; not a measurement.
{"formula": "La3Mg3Ir2In", "space_group": "P-62m", "property": "electric field gradients and quadrupole couplings", "method": {"name": "r²SCAN", "program": "dft", "known_error": "These runs use's own PAW data, which differ from the ground state's."}, "notes": ["The gradients are for atoms at rest. Vzz is the tensor's principal value of largest size. A coupling is the size of eQVzz/h, for the isotope's tabulated quadrupole moment Q (Stone, IAEA, INDC(NDS)-0833, 2021).", "Spin–orbit coupling is left out, which can move the gradients at and beside Ir and In. In our tests it moved some heavy elements' by next to nothing, and Bi's in Bi₂Se₃ by over half."], "caution": "Some of these results are doubtful; see the notes after them.", "values": {"sites": {"La": {"Vzz_1e21_V_per_m2": -9.22, "asymmetry": 0.11, "isotope": "139La", "quadrupole_coupling_size_MHz": 45.9, "highest_NQR_line_MHz": 9.83}, "Mg": {"Vzz_1e21_V_per_m2": -0.35, "asymmetry": 0.51, "isotope": "25Mg", "quadrupole_coupling_size_MHz": 1.69, "highest_NQR_line_MHz": 0.485}, "Ir": {"Vzz_1e21_V_per_m2": 19.2, "asymmetry": 0.0, "Vzz_axis": "along c", "isotope": "191Ir", "quadrupole_coupling_size_MHz": 378, "highest_NQR_line_MHz": 189}, "In": {"Vzz_1e21_V_per_m2": null}}}, "structure": {"cell": {"a": 7.569, "c": 4.365}, "sites": [["La", "3f", 0.4329, 0, 0], ["Mg", "3g", 0.7478, 0, 0.5], ["Ir", "2d", "1/3", "2/3", 0.5], ["In", "1a", 0, 0, 0]], "relaxed_in": "r²SCAN", "starting_structure": "a calculated one from the Open Quantum Materials Database"}, "ground_state": {"method": "r²SCAN", "program": "dft", "energy_above_hull_meV_per_atom": 65, "magnetic_order": "none"}, "notes_on_the_results": {"notes": ["In 10²¹ V/m², Vzz comes out as +0.26 (asymmetry 0.00) at In. That isn't given as a value, since it changes much with the k-points.", "By Löwdin's projections in the DFT code, Ir's d orbitals hold 8.29 electrons, and dxy + dx²−y² − (dxz + dyz)/2 − dz² is +0.04, with z along the axis of Vzz. These counts move charge from anions to cations, so they compare only between sites with like neighbours, and to about 0.03 electron. A positive imbalance makes Vzz more positive, but uneven p orbitals, which aren't counted, often outweigh it.", "The gradient at Ir is less sure than the known error says.", "At La and Mg, a coarser mesh of k-points may change the gradient by up to a quarter, or by 0.04 × 10²¹ V/m² where it is small."]}, "run_times": {"this_property": ["r²SCAN single point with electric field gradients (9 atoms, 2,299 k-points): 53 s on 4 vCPUs (AMD EPYC).", "r²SCAN single point with electric field gradients on a coarser k-mesh as a check (9 atoms, 1,215 k-points): 1.9 min on 4 vCPUs (Intel Xeon).", "r²SCAN single point (9 atoms, 588 k-points): 31 s on 4 vCPUs (AMD EPYC).", "Together these used 13 vCPU-minutes."]}}